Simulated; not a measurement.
{"formula": "Ba2PdO3", "space_group": "Immm", "property": "point defect", "of": {"defect": "O vacancy", "site": ["O", "2d", 0.5, 0, 0.5]}, "method": {"name": "DD-RSH-CAM supercell at one k-point, with the atoms held where r²SCAN left them after a search in PBEsol, and corrected for its size", "program": "VASP 6.6.1, with our DFT code for the band gap and the permittivities, and pydefect 0.10.1 for the correction", "known_error": "Seven anion vacancies' levels were 0.2 eV from measured ones on average."}, "notes": ["VASP then ran DD-RSH-CAM on one of the defect's structures and on the perfect cell, with the atoms held. Those are the states that were stable in r²SCAN or might become so, and the hybrid hasn't tested any other charge. The valence-band top is the perfect cell's highest level, moved by r²SCAN's step from its k-point to the true top, and the gap of 3.0 eV is DD-RSH-CAM's by our DFT code. DD-RSH-CAM's share of exact exchange falls from 100% at short range to 19% at long range, which is the inverse of the crystal's electronic permittivity, and is half way between at 0.3 Å. Where a band edge is made of d levels whose shell isn't full, DD-RSH-CAM's gap can be far too wide: by 1 to 3 eV in the monoxides from MnO to NiO (Liu et al., 2020, J. Phys.: Condens. Matter 32, 015502). In our tests it is 0.7 eV too wide in TiO₂, whose shell is empty, and in LiCoO₂, whose cobalt has no moment, it is 6.5 eV where HSE06 gives 4.2."], "caution": "Some of these results are doubtful; see the notes after them.", "values": {"host_band_gap_eV": 3.0, "stable_charges": [0], "further_charges_may_be_stable": true, "transition_levels": []}, "structure": {"cell": {"a": 3.847, "b": 4.102, "c": 13.313}, "sites": [["Ba", "4i", 0, 0, 0.3546], ["Pd", "2a", 0, 0, 0], ["O", "2d", 0.5, 0, 0.5], ["O", "4i", 0, 0, 0.1546]], "relaxed_in": "r²SCAN", "starting_structure": "a measured one from the Crystallography Open Database"}, "ground_state": {"method": "r²SCAN", "program": "our DFT code", "energy_above_hull_meV_per_atom": 0, "magnetic_order": "none"}, "notes_on_the_results": {"notes": ["The perfect crystal gains by a distortion that a defect or a carrier set off in another calculation, so it is probably unstable at 0 K, and these numbers are for the undistorted form.", "Charges from +2 to 0 were calculated, in a supercell of 54 atoms whose images lie 10.7 Å apart. There, at one mean-value k-point, away from Γ, VASP relaxed seven defect structures with PBEsol, and then, with r²SCAN, the best at each charge that the defect held. A relaxation stops, often at its first step in the second functional, once it is predicted to gain under 4 meV more in the first or 8 meV in the second, and that gain is counted. One that runs out of steps may have up to 50 meV left. The size correction (after Kumagai and Oba) uses a static permittivity taken as 16 to 33 by axis. In our DFT code's perturbation theory with r²SCAN a polar vibration is too near zero in frequency to fix the permittivity, and that vibration is taken as real and very soft. Of two sites it is on the one that is lowest at a charge of +2, by 0.64 eV in PBEsol. Its other charges were started only there, and on another site its levels may differ.", "The defect is neutral at every Fermi level, with no level found in the gap. No positive state was found to be stable in the gap. No negative state was found to be stable in the gap.", "Counting from the valence-band top, the study from r²SCAN's energies, in HSE06's gap of 1.7 eV, has no level in the gap.", "At a charge of 0, its 2 nearest Pd (at first 2.05 Å away) move about 0.2 Å inwards.", "No run was made at a negative charge, since the search stops where PBEsol shows no level of the defect's own for more electrons, so such a state isn't ruled out.", "The remaining notes are on the crystal's structure and ground state.", "In r²SCAN, a gap as narrow as this crystal's is often half the real one, or less."]}, "run_times": {"this_property": ["Our DFT code, r²SCAN DFPT permittivity and Born charges with their ground state (6 atoms, 240 k-points, 960-point k-mesh for the density and further k-points of its own for the field's response): 56 s on 16 vCPUs (AMD EPYC).", "Our DFT code, RPA@r²SCAN dielectric matrix at one q-point with its ground state (6 atoms, 9 k-points, 943 empty bands, 150 eV screening cutoff): 6 s on 16 vCPUs (AMD EPYC).", "Our DFT code, DD-RSH-CAM single point (6 atoms, 147 k-points): 45 s on 16 vCPUs (AMD EPYC).", "Our DFT code, DD-RSH-CAM's screened stand-in single point with band energies (6 atoms, 147 k-points, bands at 4 k-points): 73 s on 16 vCPUs (AMD EPYC).", "Our DFT code, r²SCAN single point (6 atoms, 120 k-points): 6 s on 4 vCPUs (AMD EPYC).", "Our DFT code, HSE06 single point with band energies (6 atoms, 147 k-points, bands at 4 k-points): 50 s on 16 vCPUs (AMD EPYC).", "Our DFT code, r²SCAN single point with band energies (6 atoms, 243 k-points, bands at 4 k-points): 10 s on 4 vCPUs (AMD EPYC).", "Our DFT code, r²SCAN DFPT Γ-point phonons, permittivity and Born charges with their ground state (6 atoms, 240 k-points, 960-point k-mesh for the density and further k-points of its own for the field's response): 62 s on 16 vCPUs (AMD EPYC).", "Our DFT code, r²SCAN DFPT Γ-point phonons with their ground state (6 atoms, 972 k-points): 47 s on 16 vCPUs (AMD EPYC).", "pydefect, finite-size charge corrections, 4 runs: 2 to 3 s each on 4 vCPUs, summing to 10 s.", "Its runs, timed or not, include those on the perfect crystal, and the semilocal search for the defect's structures."]}}